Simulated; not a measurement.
{"what": "the Mo 3d, Al 2p and O 1s XPS lines at a defect", "defect": "a vacancy of O", "place": "1.2 Å from the electrode's outer plane at interface 2", "stack": "amorphous Al₂O₃ between Mo(110) electrodes with 6.2 more O per nm²", "series": ["XPS lines: A vacancy of O, in a stack of amorphous Al₂O₃ between Mo(110) electrodes with 6.2 more O per nm², by its depth", "XPS lines: A vacancy of O at the interface, for amorphous Al₂O₃ between electrodes, by the electrode"], "model": "The clean cell has 259 atoms and an area of 112 Å², with sides of 10.3 and 10.9 Å. It repeats the electrode and the oxide with no vacuum, so it's a shorted capacitor with two interfaces, whose outer planes of metal are 19.3 Å apart. The electrode is 5 atomic planes of bcc Mo(110). It has r²SCAN's lattice. The oxide has 7 O atoms beyond its formula for each interface. So thin a glass lies partly in layers along the electrodes. The learned potential PET-MAD melted the oxide and cooled it over 19 ps to its bulk's density, with springs that kept the electrode whole and the layers from mixing. r²SCAN took one of 3 such stacks, in which less space charge was frozen than in the lowest, tried 14 local disturbances on it (none of the last round lowered it by over 0.06 eV), and relaxed its atoms and period. It is one model, and a real interface has many structures. A barrier comes from a straight line through the oxide's inner potentials, extended towards the metal, though in a glass they can bend. ", "method": "XPS binding energies by ΔSCF in VASP 6.6.1, with plane waves to 420 eV and PAW potentials, in the meta-GGA r²SCAN, the meta-GGA LAK and the GGA PBEsol, each self-consistent. A binding energy is the total energy with one core electron taken from one atom, less the ground state's, with the atoms held. The valence electrons relax about the hole. The hole is spherical and has no spin, and the other core electrons are frozen, so there are no multiplets, spin–orbit splittings, satellites or widths. The structures were relaxed beforehand in our DFT code's r²SCAN. The runs have the one k-point (¼, ¼, 0), 0.2 eV of Gaussian smearing and no spin. The electron goes to the Fermi level, so the cell stays neutral. The hole's periodic images are removed by this study's own model of a Gaussian charge between grounded plates, with the oxide's calculated optical permittivity. The metal's electrons screen the hole, partly on its own atom, whose gain is counted in the bands within about 1 eV of the Fermi level. Holes are made only in the metal and within about 5.5 Å of it, since in so small a cell a further one and its images can pull the oxide's conduction band down to the Fermi level. The defect has the lowest form that a search found near its site, from starts that were built by rule or proposed by learned potentials. It's named as it was built, and its bonds show what it became. Only a few of the added and near atoms have a hole. Most near ones were picked for a bond to an added atom or for the largest change of their potential in our DFT code, so they aren't typical. The Fermi level sets its charge. Its own images are removed by that model too, with the static permittivity and a charge that is fitted to the far atoms' levels. The PAW files are Al_GW, Mo_sv and O. Where mixing didn't settle, a run went on by direct minimisation, and any error from FEXCP is that first try's.", "known_errors": "Against measurements, this study's HSE06 values (r²SCAN's at metals) were off on average by 0.32 eV (28.4%) in 55 shifts of atoms at interfaces or defects (with the right sign in 50 of the 51 of 0.3 eV or more), 0.33 eV (12.1%) in 16 shifts between layers (with the right sign in 16 of the 16 of 0.3 eV or more) and 0.42 eV (42% of a typical shift of 1 eV) in 38 lines counted from another element's or from a metal's Fermi level. Our marks are 25% with nine right signs in ten for each of the first two groups, and 0.5 eV for the third. By those, the first misses. Without GeO₂'s values, whose miss led us to change Ge's PAW file, the first group was 0.29 eV (26.6%) off, and the first misses. 49 more measured values have no calculated one. A measured peak's assignment to a bonding is itself often inferred, and some were measured on another shell, as Ga's and Ge's 3d. Of the shifts in the first two groups, O's 12 were 0.50 eV (32.1%) off. As a test of the frozen core, HSE06's shifts between gas molecules were set against all-electron ΔSCF in PySCF: Mo 3d was, in one shift, 0.33 eV (7%) too large; Al 2p was, on average over 2 shifts, 0.15 eV (12%) off; O 1s was, on average over 15 shifts, 0.02 eV (1%) off. The oxide's binding energies include this model's interface dipole, and are probably too high: against 18 measurements, such stacks' barriers for electrons in our DFT code's HSE06 were 0.8 eV off on average (25%) with oxidised interfaces and 1.3 eV (42%) with stoichiometric ones, mostly too low. In r²SCAN, in two stacks on Ru, a 4 × 4 mesh of k-points lowered the metal's line by 0.12 to 0.13 eV, which can be most of a metal atom's shift, and six of the oxide's by up to 0.06 eV (6% of a shift of 1 eV). In four stacks, twice the area moved eight of the oxide's lines by −0.07 to +0.12 eV. It raised most those whose hole draws part of an electron into the oxide, as happens where the barrier is low. ", "conventions": "A shift is positive where the binding energy is higher, and counts from a layer's mean line in the clean stack: Mo 3d from that of the electrode and Al 2p and O 1s from that of the amorphous Al₂O₃. A mean line is that of the layer's regular inner atoms, with their mean initial state and the mean screening of up to three of them. In the oxide they are those 3 to 5.5 Å from the metal, which screens them more than it would a thick film, and so unevenly that this zero is uncertain by a few tenths of an eV. A shift's initial-state part is that of the core's Kohn–Sham level in the ground state, and its final-state part is the rest, which comes from how the hole is screened. Each binding energy is calculated as a difference from the same line in a gas, and put on an absolute scale by the measured Mo 3d₅/₂ at 233.9 eV in Mo(C₅H₅)₂H₂ (as given in Wiebelhaus, Inorg. Chem.), Al 2p at 79.33 eV in Al(C₅H₇O₂)₃ (as given in Schaaf, Lawrence Berkeley Laboratory preprint LBL-4176, 1975, on an old scale that is probably about 0.2 eV low) and O 1s at 539.9 eV in H₂O (as given in Huang, J. Chem. Theory Comput., 20, 7990, 2024). A shift uses no measured value. Bader charges are our DFT code's, in r²SCAN, without the hole. Atoms keep their numbers in the clean stack. A depth counts from the plane that divides two layers, which an interface's own atoms can lie on either side of. Added atoms follow the last. A change is an atom's binding energy with the defect, less its own in the clean stack. Places in Å count from the defect's centre, with z across the layers.", "mean_lines_of_the_clean_stack": [{"line": "Mo 3d", "layer": "electrode", "inner_atoms": 16, "of_which_a_hole_counts_in_the_mean": 1, "shift_eV": "the zero", "Mo 3d₅/₂ binding energy from the Fermi level, eV": {"r²SCAN": 228.07, "LAK": 228.12, "PBEsol": 228.13}, "standard_deviation_of_their_initial_state_shifts_in_PBEsol_eV": 0.01}, {"line": "Al 2p", "layer": "amorphous Al₂O₃", "inner_atoms": 22, "of_which_a_hole_counts_in_the_mean": 3, "shift_eV": "the zero", "Al 2p binding energy from the Fermi level, eV": {"r²SCAN": 75.41, "LAK": 75.43, "PBEsol": 75.36}, "standard_deviation_of_their_initial_state_shifts_in_PBEsol_eV": 0.25, "part of the line that is screening by the other layers, in the continuum model, eV": -0.49}, {"line": "O 1s", "layer": "amorphous Al₂O₃", "inner_atoms": 34, "of_which_a_hole_counts_in_the_mean": 3, "shift_eV": "the zero", "O 1s binding energy from the Fermi level, eV": {"r²SCAN": 531.95, "LAK": 531.96, "PBEsol": 531.96}, "standard_deviation_of_their_initial_state_shifts_in_PBEsol_eV": 0.45, "part of the line that is screening by the other layers, in the continuum model, eV": -0.55}], "the_same_atoms_in_the_clean_stack": [{"atom": "Mo8", "place": "in the electrode's outer plane at interface 2", "bonds_angstrom": {"O254": 2.105, "O177": 2.203, "Mo23": 2.52, "Mo9": 2.691, "Mo28": 2.764, "Mo27": 3.031, "Mo24": 3.102, "Mo13": 3.238}, "bader_charge": 0.42, "Mo 3d shift, eV": {"r²SCAN": 0.14, "LAK": 0.13, "PBEsol": 0.15}, "parts_of_PBEsol's_shift_eV": {"initial_state": 0.22, "final_state": -0.07}, "Mo 3d₅/₂ binding energy from the Fermi level, eV": {"r²SCAN": 228.21, "LAK": 228.24, "PBEsol": 228.27}}, {"atom": "Al198", "place": "2.7 Å into the amorphous Al₂O₃ from the electrode's outer plane at interface 2", "bonds_angstrom": {"O254": 1.776, "O203": 1.784, "O114": 1.841, "O156": 1.861, "O256": 1.903}, "bader_charge": 2.58, "Al 2p shift, eV": {"r²SCAN": -0.88, "LAK": -0.86, "PBEsol": -0.86}, "parts_of_PBEsol's_shift_eV": {"initial_state": -0.54, "final_state": -0.32}, "Al 2p binding energy from the Fermi level, eV": {"r²SCAN": 74.53, "LAK": 74.58, "PBEsol": 74.51}, "its_gain_of_electrons_with_the_hole_in_r²SCAN": 0.01}, {"atom": "O156", "place": "2.4 Å into the amorphous Al₂O₃ from the electrode's outer plane at interface 2", "bonds_angstrom": {"Al198": 1.861, "Al229": 1.908, "Al235": 1.931}, "bond_angles_degrees": [90, 97, 140], "bader_charge": -1.65, "O 1s shift, eV": {"r²SCAN": -1.4, "LAK": -1.44, "PBEsol": -1.29}, "parts_of_PBEsol's_shift_eV": {"initial_state": -0.55, "final_state": -0.74}, "O 1s binding energy from the Fermi level, eV": {"r²SCAN": 530.55, "LAK": 530.52, "PBEsol": 530.67}, "its_gain_of_electrons_with_the_hole_in_r²SCAN": -0.01}, {"atom": "O114", "place": "3.9 Å into the amorphous Al₂O₃ from the electrode's outer plane at interface 2", "bonds_angstrom": {"Al134": 1.763, "Al235": 1.794, "Al198": 1.841}, "bond_angles_degrees": [88, 96, 164], "bader_charge": -1.72, "O 1s shift, eV": {"r²SCAN": -0.35, "LAK": -0.33, "PBEsol": -0.32}, "parts_of_PBEsol's_shift_eV": {"initial_state": -0.47, "final_state": 0.15}, "O 1s binding energy from the Fermi level, eV": {"r²SCAN": 531.6, "LAK": 531.63, "PBEsol": 531.64}, "its_gain_of_electrons_with_the_hole_in_r²SCAN": 0.0}], "with_the_defect": [{"place": "1.2 Å outside the electrode's outer plane at interface 2", "new_bonds_angstrom": {"Mo5–O156": 2.5}, "atoms_with_a_hole": [{"atom": "Mo8", "which": "2.0 Å from the defect's centre", "place": "in the electrode's outer plane at interface 2", "bonds_angstrom": {"O177": 2.214, "Mo23": 2.532, "Mo4": 2.561, "Mo9": 2.716, "Al198": 2.781, "Mo28": 2.798, "Mo27": 3.07, "Mo24": 3.089, "Mo11": 3.107, "Mo13": 3.296}, "bader_charge": 0.07, "Mo 3d shift, eV": {"r²SCAN": -0.15, "LAK": -0.14, "PBEsol": -0.14}, "parts_of_PBEsol's_shift_eV": {"initial_state": -0.11, "final_state": -0.03}, "Mo 3d₅/₂ binding energy from the Fermi level, eV": {"r²SCAN": 227.92, "LAK": 227.97, "PBEsol": 227.98}, "change_eV": {"r²SCAN": -0.29, "LAK": -0.27, "PBEsol": -0.29}, "parts_of_PBEsol's_change_eV": {"initial_state": -0.33, "final_state": 0.04}}, {"atom": "Al198", "which": "1.6 Å from the defect's centre", "place": "2.4 Å into the amorphous Al₂O₃ from the electrode's outer plane at interface 2", "bonds_angstrom": {"O203": 1.797, "O114": 1.874, "O156": 1.952, "O256": 1.964, "Mo4": 2.702, "Mo8": 2.781}, "bader_charge": 2.1, "Al 2p shift, eV": {"r²SCAN": -1.63, "LAK": -1.67, "PBEsol": -1.47}, "parts_of_PBEsol's_shift_eV": {"initial_state": -0.49, "final_state": -0.98}, "Al 2p binding energy from the Fermi level, eV": {"r²SCAN": 73.78, "LAK": 73.76, "PBEsol": 73.89}, "its_gain_of_electrons_with_the_hole_in_r²SCAN": 0.03, "change_eV": {"r²SCAN": -0.75, "LAK": -0.82, "PBEsol": -0.61}, "parts_of_PBEsol's_change_eV": {"initial_state": 0.05, "final_state": -0.66}}, {"atom": "O156", "which": "2.7 Å from the defect's centre", "place": "2.2 Å into the amorphous Al₂O₃ from the electrode's outer plane at interface 2", "bonds_angstrom": {"Al198": 1.952, "Al235": 2.0, "Al229": 2.023, "Mo4": 2.411, "Mo5": 2.505}, "bader_charge": -1.58, "O 1s shift, eV": {"r²SCAN": -1.38, "LAK": -1.48, "PBEsol": -1.19}, "parts_of_PBEsol's_shift_eV": {"initial_state": 0.03, "final_state": -1.22}, "O 1s binding energy from the Fermi level, eV": {"r²SCAN": 530.57, "LAK": 530.48, "PBEsol": 530.77}, "its_gain_of_electrons_with_the_hole_in_r²SCAN": -0.02, "change_eV": {"r²SCAN": 0.03, "LAK": -0.05, "PBEsol": 0.09}, "parts_of_PBEsol's_change_eV": {"initial_state": 0.58, "final_state": -0.49}}, {"atom": "O114", "which": "2.7 Å from the defect's centre", "place": "3.7 Å into the amorphous Al₂O₃ from the electrode's outer plane at interface 2", "bonds_angstrom": {"Al134": 1.758, "Al235": 1.777, "Al198": 1.874}, "bond_angles_degrees": [91, 100, 160], "bader_charge": -1.73, "O 1s shift, eV": {"r²SCAN": -0.32, "LAK": -0.32, "PBEsol": -0.29}, "parts_of_PBEsol's_shift_eV": {"initial_state": -0.29, "final_state": 0.0}, "O 1s binding energy from the Fermi level, eV": {"r²SCAN": 531.63, "LAK": 531.64, "PBEsol": 531.67}, "its_gain_of_electrons_with_the_hole_in_r²SCAN": 0.0, "change_eV": {"r²SCAN": 0.02, "LAK": 0.01, "PBEsol": 0.03}, "parts_of_PBEsol's_change_eV": {"initial_state": 0.19, "final_state": -0.16}}], "near_atoms_angstrom": {"Al198": [-1.02, -0.24, -1.2], "Mo4": [-0.98, 1.12, 1.13], "Mo8": [-0.64, -1.41, 1.3], "Mo11": [1.82, 0.49, 1.27], "O114": [-0.29, 0.93, -2.47], "O92": [-0.21, 2.69, -0.13], "O256": [0.04, -1.52, -2.24], "O156": [-2.2, 1.3, -0.94], "O177": [0.47, -2.8, -0.03], "Mo15": [2.04, -1.97, 1.13], "Al235": [-0.85, 2.49, -1.83], "O203": [-2.49, -1.11, -1.76], "O143": [2.63, -1.89, -0.93], "Al181": [1.23, -2.7, -1.69], "Mo23": [0.4, -0.54, 3.43], "O185": [3.4, 1.18, -0.05], "Al134": [-0.02, -0.39, -3.6]}, "PBEsol's initial-state changes of the near atoms' lines, with no hole, eV": {"Al198 2p": 0.05, "Mo4 3d": -0.16, "Mo8 3d": -0.33, "Mo11 3d": -0.15, "O114 1s": 0.19, "O92 1s": 0.01, "O256 1s": 0.15, "O156 1s": 0.58, "O177 1s": -0.02, "Mo15 3d": 0.0, "Al235 2p": 0.02, "O203 1s": -0.05, "O143 1s": 0.05, "Al181 2p": 0.04, "Mo23 3d": -0.04, "O185 1s": 0.05, "Al134 2p": 0.1}}], "agreement_of_the_functionals_on_the_changes": {"margin": 0.1, "all methods": {"on_each_atom's_sign": {"agree": 2, "disagree": 0, "too_close_to_tell": 2}, "on_each_pair's_order": {"agree": 5, "disagree": 0, "too_close_to_tell": 1}}, "LAK against r²SCAN": {"on_each_atom's_sign": {"agree": 2, "disagree": 0, "too_close_to_tell": 2}, "on_each_pair's_order": {"agree": 5, "disagree": 0, "too_close_to_tell": 1}, "mean_difference": -0.035, "mean_absolute_difference_as_percent_of_the_mean_size": 16.5, "mean_absolute_difference_in_changes_between_atoms_as_percent_of_their_mean_size": 13.6}, "PBEsol against r²SCAN": {"on_each_atom's_sign": {"agree": 2, "disagree": 0, "too_close_to_tell": 2}, "on_each_pair's_order": {"agree": 5, "disagree": 0, "too_close_to_tell": 1}, "mean_difference": 0.0525, "mean_absolute_difference_as_percent_of_the_mean_size": 19.3, "mean_absolute_difference_in_changes_between_atoms_as_percent_of_their_mean_size": 17.7}}, "median minutes for one hole on 32 CPUs, with each functional starting from the last one's orbitals": {"PBEsol": 8.7, "r²SCAN": 5.0, "LAK": 4.6}, "run_times": ["single points of the ground state in VASP, in PBEsol, then r²SCAN, then LAK, 2 runs (258 to 259 atoms): 910 to 1,550 s each on 32 vCPUs (AMD EPYC).", "single points with a core hole in VASP, in PBEsol, then r²SCAN, then LAK, 15 runs (258 to 259 atoms): 802 to 1,890 s each on 32 vCPUs (AMD EPYC, Intel Xeon)."]}